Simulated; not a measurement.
{"formula": "CrPt2Zn", "space_group": "I4/mmm", "property": "Bader charges", "method": {"name": "r²SCAN, with Bader's analysis of the density", "program": "our DFT code", "known_error": "In our tests on over 100 crystals, our DFT code's and VASP's mean charges of an element differed by 0.01 e in the median, and by about 0.3 e at most, in perchlorates, where our DFT code's match a calculation with all the electrons."}, "notes": ["A Bader charge is not an oxidation state: in a salt it's usually smaller, and in an alloy it also counts how the atoms share the space.", "Our own script averages the atoms' charges, and gives any maximum of the density on a bond between two like atoms of a non-metal or metalloid to those atoms.", "Electrons between the atoms, as in an electride, count as an atom's unless the density has a maximum there.", "The values leave out spin–orbit coupling.", "The remaining notes are on the crystal's structure and ground state.", "r²SCAN puts the magnetic metals Cr, Fe and Co too low in energy beside many of their compounds, so one that has been made can seem unstable, most of all where that element is among its competing phases.", "r²SCAN can give a metal moments that are too large, or that the real one lacks, and can choose the wrong order."], "values": {"mean_charges_e": {"Cr": 1.08, "Pt": -0.81, "Zn": 0.55}, "mean_basin_volumes_Å3": {"Cr": 9.8, "Pt": 18.5, "Zn": 10.5}}, "structure": {"cell": {"a": 3.949, "c": 7.352}, "sites": [["Cr", "2a", 0, 0, 0], ["Pt", "4d", 0, 0.5, 0.25], ["Zn", "2b", 0, 0, 0.5]], "relaxed_in": "r²SCAN", "starting_structure": "a calculated one from the Alexandria database"}, "ground_state": {"method": "r²SCAN", "program": "our DFT code", "energy_above_hull_meV_per_atom": 32, "magnetic_order": "antiferromagnetic"}, "run_times": {"this_property": ["Our DFT code, r²SCAN single point with Bader charges (8 atoms, 810 k-points, spin-polarised): 28 s on 4 vCPUs (AMD EPYC)."]}}